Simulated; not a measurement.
{"formula": "C13H11IN2O4S", "space_group": "P-1", "property": "Bader charges", "method": {"name": "r²SCAN+rVV10, with Bader's analysis of the density", "program": "our DFT code", "known_error": "In our tests on over 100 crystals, our DFT code's and VASP's mean charges of an element differed by 0.01 e in the median, and by about 0.3 e at most, in perchlorates, where our DFT code's match a calculation with all the electrons."}, "notes": ["Sites are numbered by element in the order of the structure's list, and are given only where an element's atoms differ by 0.05 e or more.", "A Bader charge is not an oxidation state: in a salt it's usually smaller, and in an alloy it also counts how the atoms share the space.", "Our own script averages the atoms' charges, and gives any maximum of the density on a bond between two like atoms of a non-metal or metalloid to those atoms.", "The values leave out spin–orbit coupling.", "The remaining notes are on the crystal's structure and ground state.", "In a crystal of molecules, the gap in r²SCAN+rVV10 was typically 35 to 45% narrower than by G₀W₀ in our tests."], "structure": {"cell": {"a": 5.277, "b": 10.719, "c": 12.513, "alpha": 94.94, "beta": 93.82, "gamma": 100.03}, "sites": [["C", "2i", 0.0131, 0.1503, 0.0785], ["C", "2i", 0.0882, 0.9736, 0.7719], ["C", "2i", 0.1508, 0.9415, 0.8739], ["C", "2i", 0.1464, 0.0902, 0.2812], ["C", "2i", 0.2477, 0.2169, 0.1332], ["C", "2i", 0.2466, 0.6676, 0.2816], ["C", "2i", 0.2643, 0.0739, 0.7225], ["C", "2i", 0.3096, 0.1827, 0.2358], ["C", "2i", 0.3344, 0.5845, 0.2074], ["C", "2i", 0.3533, 0.6833, 0.3877], ["C", "2i", 0.3689, 0.4657, 0.6525], ["C", "2i", 0.4547, 0.3816, 0.5785], ["C", "2i", 0.4748, 0.4817, 0.7587], ["H", "2i", 0.1001, 0.7199, 0.2552], ["H", "2i", 0.2077, 0.0748, 0.6372], ["H", "2i", 0.205, 0.0663, 0.3607], ["H", "2i", 0.2614, 0.1683, 0.7626], ["H", "2i", 0.2201, 0.5181, 0.6284], ["H", "2i", 0.2526, 0.5717, 0.1245], ["H", "2i", 0.3293, 0.9876, 0.9191], ["H", "2i", 0.3365, 0.3352, 0.0155], ["H", "2i", 0.3723, 0.3675, 0.4959], ["H", "2i", 0.4642, 0.0597, 0.7319], ["H", "2i", 0.4894, 0.2288, 0.2799], ["O", "2i", 0.0744, 0.248, 0.9223], ["O", "2i", 0.1799, 0.6471, 0.7913], ["O", "2i", 0.2547, 0.5126, 0.938], ["O", "2i", 0.2942, 0.8711, 0.0649], ["N", "2i", 0.0749, 0.8229, 0.0272], ["N", "2i", 0.4041, 0.313, 0.0886], ["S", "2i", 0.3493, 0.583, 0.8518], ["I", "2i", 0.2261, 0.8081, 0.5023]], "relaxed_in": "r²SCAN+rVV10", "starting_structure": "a measured one from the Crystallography Open Database"}, "values": {"mean_charges_e": {"C": 0.02, "H": 0.12, "O": -0.94, "N": -0.57, "S": 3.19, "I": 0.12}, "charges_of_unlike_sites_e": {"C1": 0.29, "C2": 0.03, "C3": 0.0, "C4": -0.04, "C5": 0.47, "C6": 0.03, "C7": -0.02, "C8": 0.0, "C9": 0.0, "C10": -0.28, "C11": -0.01, "C12": 0.01, "C13": -0.2, "H1": 0.11, "H2": 0.0, "H3": 0.05, "H4": 0.05, "H5": 0.1, "H6": 0.14, "H7": 0.13, "H8": 0.53, "H9": 0.08, "H10": 0.04, "H11": 0.09, "O1": -0.52, "O2": -1.38, "O3": -1.37, "O4": -0.5, "N1": 0.32, "N2": -1.47}, "mean_basin_volumes_Å3": {"C": 10.5, "H": 5.9, "O": 16.5, "N": 10.4, "S": 5.6, "I": 46.6}}, "ground_state": {"method": "r²SCAN+rVV10", "program": "our DFT code", "energy_above_hull_meV_per_atom": 372, "magnetic_order": "none"}, "run_times": {"this_property": ["Our DFT code, r²SCAN+rVV10 single point with Bader charges (64 atoms, 72 k-points): 93 s on 16 vCPUs (Intel Xeon)."]}}